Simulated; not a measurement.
{"material": "amorphous SiO₂/largely crystalline HfO₂ with an oxide layer of 50% Nb and 50% Zr, at 10.9×10¹⁴ cations/cm²", "family": "thinner and thicker dipole layers between amorphous silica and largely crystalline hafnia", "design": {"dopant": "Zr", "codopant": "Nb", "share": 50, "cations": 12}, "added_cations_1e14_per_cm2": {"Nb": 5.44, "Zr": 5.44}, "method": "Learned potentials made this structure. NEP89 quenched the two films, and PET-MAD relaxed them, and then, with every mass set to 25 u, melted the middle of the stack at 5000 K, held it at 3200 K for 4.5 ps, cooled it to 1400 K in 9 ps and then to 100 K, and relaxed it. r²SCAN at 500 eV (PAW, Γ point, dipole correction) then relaxed it for up to 12 steps, towards 0.12 eV/Å. Atoms tagged 0 stayed where the potentials put them, and those tagged 2 moved as one body. The undoped stacks' and crystalline oxides' values were calculated beforehand in the DFT code, with the same PAW files. A threshold shift is the vacuum step of a blank, which is the same stack with a layer of HfO₂, less this stack's. The blank's layer has as many cations as this one. What HSE06 adds to the blank is taken from a blank with eight. No cell was tested for whether bonds still join the silica to the hafnia.", "check_against_measurements": "At this dose the method failed its check. With La, Al and Y, mean shifts from the blank were 0.37 V off, where predicting no shift gives 0.29, though the three came out in the measured order. From the stack with no layer, which wasn't the check's zero, they were 0.20 V off. The measured values were interpolated or scaled from other doses, and the other elements and quantities are unchecked at this one. No measured shift was compared for Nb. No measured shift was compared for Zr.", "limits": "There is no silicon channel, gate metal or fixed charge, and the layer was put at the interface by hand. The potentials have no explicit long-range electrostatics. PET-MAD's energies favour large dipoles more than r²SCAN's do, so it probably exaggerates differences between layers. The slab's free faces can set its gap. The melt's height is fixed by an assumed volume for each oxide, which the added thickness mostly repeats.", "note": "This is one small glass. Its step scatters from glass to glass by 0.6 to 1.2 V, depending on the layer, so only the mean of many is a prediction. A state's shares are as the DFT code divides it among the atoms, and another division would give other shares.", "zero_of_the_shifts": "The blank only adds HfO₂ to HfO₂, which should shift nothing, yet its vacuum step lies 0.41 ± 0.05 V from that of the stack with no layer, for an unknown cause. So the zero of these shifts is unsure by about that much, and those from the blank were mostly more negative than the measured ones. This layer's mean shift is negative from the blank and positive from the stack with no layer, so the calculation doesn't show which way it moves a threshold.", "threshold_shift_of_all_cells_V": {"mean": -0.252, "standard_error": 0.07, "cells": 127, "mean_from_the_stack_with_no_layer": 0.148}, "r2SCAN": {"vacuum_step_hafnia_less_silica_eV": -1.079, "slab_gap_eV": 2.993, "highest_filled_state_shares": {"O": 0.96, "Si": 0.0, "Hf": 0.04, "Zr": 0.0, "Nb": 0.0}, "lowest_empty_state_shares": {"O": 0.31, "Si": 0.0, "Hf": 0.03, "Zr": 0.02, "Nb": 0.64}, "threshold_shift_V": -1.05, "largest_force_left_eV_per_angstrom": 0.118, "dopants": {"Nb": {"effective_coordination_number": 5.0, "oxygen_bond_angstrom": 1.95, "share_of_its_oxygens_on_Si": 0.0, "share_of_its_oxygens_on_Hf": 0.63}, "Zr": {"effective_coordination_number": 4.86, "oxygen_bond_angstrom": 2.057, "share_of_its_oxygens_on_Si": 0.38, "share_of_its_oxygens_on_Hf": 0.45}}, "Si_O_Si_bridges": 42, "oxygens_on_one_Si": 12, "O_O_bonds": 0}, "structure_from_the_learned_potentials": {"cell_angstrom": [10.5, 10.5, 31.0], "elements": "O Si O O O O O O O O O O O Si Si Si O O Si Si O O O O Si Si O Si Si O Si O Si O O O O Si O Si Si O O O Si O O O O O Si O O O O O O O Si O Si O Si O O Si Si Si Si O O O O Hf O O O Hf O O O Hf O O Hf O O Hf Hf O O Hf O O O O Hf O O O O Hf Hf O Hf O Hf Hf O Hf O O O Hf O O Hf O O Hf O O O Hf Hf O Hf O O O O Hf Hf O O Hf O O O O O Hf O O Zr Nb O Nb O O O O O O Zr O O Nb O Zr O O O O O O O O O O Zr Zr O O O Nb Zr O Nb O Nb O O", "tags": "100110001110111100110010000011100110110001111101011010011110000111001100121121222111221122211111122121222221211212221121221121112212211221112221111111111111111111111111111111111111111", "positions_angstrom": [[6.92, 5.37, 13.229], [8.002, 7.991, 6.045], [7.133, 3.147, 7.416], [7.8, 6.69, 9.59], [1.211, 5.125, 10.564], [8.863, 3.274, 5.508], [6.727, 7.056, 5.659], [1.797, 2.548, 8.495], [0.738, 9.132, 11.244], [2.291, 2.922, 19.96], [3.318, 6.552, 11.01], [3.029, 1.208, 6.581], [6.077, 1.277, 16.612], [6.12, 9.762, 12.007], [0.424, 5.682, 11.902], [2.999, 6.956, 12.571], [7.755, 9.486, 5.384], [6.931, 1.698, 5.16], [4.887, 4.223, 11.186], [2.262, 9.512, 11.524], [6.109, 5.636, 7.791], [7.339, 0.576, 7.52], [0.155, 2.573, 10.582], [2.779, 5.827, 8.397], [5.842, 5.8, 6.204], [6.678, 1.872, 8.287], [9.803, 2.257, 7.964], [6.895, 0.259, 5.961], [4.514, 9.037, 9.529], [1.584, 6.266, 12.903], [9.436, 7.362, 15.383], [10.271, 7.116, 8.176], [10.006, 3.238, 6.646], [2.54, 0.483, 12.129], [5.654, 2.836, 11.435], [5.298, 10.439, 5.963], [5.941, 5.322, 10.513], [7.028, 2.021, 11.332], [10.113, 4.796, 7.092], [2.876, 5.554, 6.797], [8.895, 7.682, 8.835], [7.243, 1.804, 9.752], [8.342, 2.806, 11.808], [5.471, 9.878, 10.522], [10.149, 9.97, 10.426], [10.019, 4.758, 12.886], [8.03, 8.326, 7.63], [3.674, 4.124, 10.121], [1.516, 6.285, 6.212], [5.017, 9.778, 13.247], [9.777, 2.027, 11.855], [4.183, 9.732, 8.129], [6.887, 0.659, 12.18], [0.881, 2.665, 5.996], [4.234, 6.1, 6.074], [9.102, 8.923, 9.833], [2.707, 8.559, 12.76], [3.066, 9.059, 10.217], [2.69, 5.414, 9.977], [3.01, 3.944, 6.604], [10.464, 6.344, 6.753], [6.355, 4.455, 5.389], [4.367, 0.51, 7.167], [9.809, 6.687, 11.314], [0.416, 0.329, 9.273], [6.22, 6.321, 9.252], [2.219, 2.569, 6.915], [7.271, 3.165, 5.804], [0.416, 1.949, 9.115], [5.242, 7.608, 9.273], [9.401, 7.14, 5.746], [5.075, 1.674, 8.069], [3.969, 2.224, 14.543], [9.19, 10.104, 25.413], [10.447, 2.13, 13.303], [5.857, 7.29, 20.102], [5.69, 8.641, 24.019], [7.32, 8.748, 19.888], [2.19, 0.864, 23.833], [2.19, 3.389, 24.021], [7.44, 0.898, 25.788], [5.896, 0.844, 21.699], [0.607, 5.097, 21.365], [8.829, 7.266, 13.911], [7.439, 7.522, 24.309], [3.938, 6.149, 25.78], [5.245, 9.839, 20.404], [5.156, 8.44, 14.896], [2.19, 10.106, 25.414], [3.941, 8.957, 25.84], [9.188, 0.858, 23.83], [5.546, 6.156, 21.763], [7.537, 1.934, 22.119], [4.107, 6.949, 18.184], [5.649, 1.888, 19.879], [3.685, 9.569, 15.596], [5.238, 0.637, 18.295], [3.94, 0.898, 25.784], [2.19, 8.639, 24.022], [5.111, 4.104, 18.856], [5.69, 6.115, 23.828], [2.098, 6.477, 21.735], [3.94, 2.274, 24.314], [9.19, 3.384, 24.024], [5.69, 4.858, 25.41], [7.437, 3.708, 25.839], [3.938, 7.525, 24.311], [8.27, 9.574, 16.658], [7.439, 8.956, 25.836], [5.13, 5.493, 17.392], [4.266, 2.075, 22.107], [0.441, 3.705, 25.839], [7.388, 6.956, 22.235], [5.691, 10.107, 25.413], [9.191, 8.636, 24.021], [0.437, 6.146, 25.789], [0.484, 3.311, 20.505], [3.962, 7.472, 22.121], [9.193, 6.108, 23.828], [4.103, 3.334, 20.547], [2.184, 6.113, 23.83], [3.94, 3.708, 25.839], [0.348, 7.391, 22.255], [9.354, 0.773, 21.596], [0.439, 7.519, 24.314], [8.996, 3.746, 16.461], [9.252, 6.205, 21.701], [2.089, 7.829, 20.214], [0.44, 8.955, 25.841], [7.439, 6.149, 25.78], [0.068, 6.727, 18.628], [2.189, 4.857, 25.412], [7.439, 2.271, 24.314], [7.653, 10.063, 21.308], [3.601, 5.136, 21.269], [0.44, 2.27, 24.313], [5.69, 3.391, 24.019], [6.029, 4.294, 21.207], [9.693, 1.792, 19.821], [0.224, 2.189, 22.164], [5.692, 0.865, 23.832], [9.19, 4.856, 25.413], [0.438, 0.896, 25.785], [0.006, 9.792, 20.778], [10.205, 3.658, 14.565], [7.318, 2.62, 16.097], [6.14, 4.106, 15.933], [0.162, 8.535, 19.34], [7.249, 5.372, 18.282], [10.321, 3.981, 18.63], [9.452, 0.474, 11.464], [0.856, 1.014, 17.955], [10.241, 5.954, 15.71], [5.536, 6.631, 15.724], [8.042, 6.719, 12.248], [8.926, 7.561, 20.296], [3.618, 4.518, 16.362], [7.093, 3.947, 19.548], [8.565, 4.585, 20.576], [3.989, 8.254, 19.647], [1.273, 9.062, 17.891], [6.622, 9.621, 18.162], [1.889, 0.809, 15.354], [4.248, 6.884, 13.628], [3.702, 9.786, 18.325], [4.286, 4.552, 12.635], [8.367, 7.276, 16.675], [7.978, 2.538, 14.462], [9.89, 8.899, 15.634], [7.767, 2.672, 18.364], [3.358, 0.449, 13.952], [5.338, 5.105, 14.23], [9.046, 9.295, 18.574], [6.902, 8.364, 12.138], [3.457, 1.555, 17.391], [2.651, 3.037, 15.721], [9.342, 5.618, 17.578], [6.831, 9.25, 15.353], [2.269, 0.041, 17.086], [0.773, 2.945, 16.401], [9.936, 2.238, 17.793], [8.838, 1.069, 16.675], [1.782, 3.856, 14.358]]}, "structure_after_r2SCAN": {"cell_angstrom": [10.5, 10.5, 31.0], "elements": "O Si O O O O O O O O O O O Si Si Si O O Si Si O O O O Si Si O Si Si O Si O Si O O O O Si O Si Si O O O Si O O O O O Si O O O O O O O Si O Si O Si O O Si Si Si Si O O O O Hf O O O Hf O O O Hf O O Hf O O Hf Hf O O Hf O O O O Hf O O O O Hf Hf O Hf O Hf Hf O Hf O O O Hf O O Hf O O Hf O O O Hf Hf O Hf O O O O Hf Hf O O Hf O O O O O Hf O O Zr Nb O Nb O O O O O O Zr O O Nb O Zr O O O O O O O O O O Zr Zr O O O Nb Zr O Nb O Nb O O", "tags": "100110001110111100110010000011100110110001111101011010011110000111001100121121222111221122211111122121222221211212221121221121112212211221112221111111111111111111111111111111111111111", "positions_angstrom": [[6.985, 5.355, 13.165], [8.002, 7.991, 6.045], [7.133, 3.147, 7.416], [7.818, 6.681, 9.591], [1.286, 5.086, 10.573], [8.863, 3.274, 5.508], [6.727, 7.056, 5.659], [1.797, 2.548, 8.495], [0.761, 9.138, 11.275], [2.552, 2.839, 19.948], [3.393, 6.524, 10.998], [3.029, 1.208, 6.581], [6.291, 1.216, 16.61], [6.186, 9.734, 11.979], [0.52, 5.647, 11.91], [3.099, 6.928, 12.564], [7.755, 9.486, 5.384], [6.931, 1.698, 5.16], [4.926, 4.207, 11.185], [2.301, 9.478, 11.498], [6.109, 5.636, 7.791], [7.339, 0.576, 7.52], [0.167, 2.572, 10.564], [2.779, 5.827, 8.397], [5.842, 5.8, 6.204], [6.678, 1.872, 8.287], [9.803, 2.257, 7.964], [6.895, 0.259, 5.961], [4.514, 9.013, 9.517], [1.677, 6.252, 12.903], [9.6, 7.257, 15.356], [10.271, 7.116, 8.176], [10.006, 3.238, 6.646], [2.636, 0.445, 12.083], [5.708, 2.832, 11.444], [5.298, 10.439, 5.963], [5.961, 5.308, 10.496], [7.078, 2.018, 11.324], [10.113, 4.796, 7.092], [2.876, 5.554, 6.797], [8.895, 7.682, 8.835], [7.271, 1.82, 9.74], [8.389, 2.797, 11.82], [5.45, 9.847, 10.538], [10.18, 9.959, 10.426], [10.155, 4.69, 12.885], [8.03, 8.326, 7.63], [3.723, 4.095, 10.108], [1.516, 6.285, 6.212], [5.141, 9.712, 13.256], [9.823, 2.014, 11.848], [4.183, 9.732, 8.129], [6.933, 0.64, 12.141], [0.881, 2.665, 5.996], [4.234, 6.1, 6.074], [9.128, 8.905, 9.845], [2.797, 8.537, 12.73], [3.049, 8.992, 10.171], [2.747, 5.391, 9.97], [3.01, 3.944, 6.604], [10.464, 6.344, 6.753], [6.355, 4.455, 5.389], [4.367, 0.51, 7.167], [9.899, 6.647, 11.316], [0.436, 0.317, 9.266], [6.237, 6.313, 9.251], [2.219, 2.569, 6.915], [7.271, 3.165, 5.804], [0.42, 1.938, 9.105], [5.267, 7.602, 9.256], [9.401, 7.14, 5.746], [5.075, 1.674, 8.069], [4.129, 2.089, 14.493], [9.476, 9.992, 25.392], [10.566, 2.074, 13.261], [6.154, 7.224, 20.106], [5.976, 8.529, 23.998], [7.61, 8.67, 19.865], [2.476, 0.752, 23.812], [2.477, 3.277, 24.0], [7.727, 0.786, 25.768], [6.183, 0.752, 21.683], [0.879, 4.998, 21.325], [8.927, 7.182, 13.909], [7.726, 7.41, 24.288], [4.225, 6.037, 25.76], [5.513, 9.773, 20.374], [5.326, 8.378, 14.889], [2.477, 9.994, 25.393], [4.228, 8.845, 25.82], [9.474, 0.746, 23.809], [5.828, 6.067, 21.744], [7.818, 1.845, 22.095], [4.394, 6.814, 18.229], [5.955, 1.816, 19.874], [3.846, 9.475, 15.598], [5.494, 0.552, 18.298], [4.227, 0.786, 25.763], [2.477, 8.527, 24.001], [5.349, 3.987, 18.837], [5.977, 6.003, 23.807], [2.373, 6.372, 21.716], [4.226, 2.162, 24.293], [9.476, 3.272, 24.004], [5.977, 4.746, 25.389], [7.723, 3.596, 25.818], [4.225, 7.413, 24.29], [8.499, 9.504, 16.641], [7.725, 8.844, 25.815], [5.382, 5.362, 17.377], [4.544, 1.977, 22.088], [0.728, 3.593, 25.818], [7.674, 6.85, 22.224], [5.977, 9.995, 25.392], [9.478, 8.524, 24.0], [0.724, 6.034, 25.768], [0.742, 3.216, 20.476], [4.241, 7.377, 22.095], [9.48, 5.996, 23.807], [4.363, 3.244, 20.546], [2.471, 6.001, 23.81], [4.227, 3.596, 25.818], [0.623, 7.282, 22.23], [9.635, 0.677, 21.579], [0.726, 7.407, 24.294], [9.21, 3.663, 16.428], [9.525, 6.103, 21.679], [2.354, 7.718, 20.193], [0.727, 8.843, 25.82], [7.726, 6.037, 25.76], [0.303, 6.629, 18.584], [2.476, 4.745, 25.391], [7.725, 2.159, 24.294], [7.927, 9.969, 21.297], [3.885, 5.042, 21.272], [0.727, 2.158, 24.292], [5.976, 3.279, 23.998], [6.294, 4.205, 21.182], [9.933, 1.693, 19.805], [0.507, 2.09, 22.135], [5.979, 0.753, 23.811], [9.477, 4.744, 25.392], [0.724, 0.784, 25.764], [0.256, 9.679, 20.766], [10.401, 3.581, 14.555], [7.533, 2.545, 16.069], [6.376, 4.056, 15.865], [0.433, 8.418, 19.329], [7.483, 5.24, 18.265], [10.575, 3.86, 18.586], [9.466, 0.472, 11.442], [1.097, 0.92, 17.946], [10.422, 5.856, 15.663], [5.667, 6.562, 15.706], [8.134, 6.707, 12.23], [9.196, 7.46, 20.28], [3.863, 4.39, 16.307], [7.34, 3.803, 19.541], [8.829, 4.488, 20.525], [4.266, 8.159, 19.648], [1.541, 8.97, 17.892], [6.893, 9.562, 18.154], [2.068, 0.732, 15.362], [4.356, 6.859, 13.61], [3.987, 9.667, 18.295], [4.33, 4.539, 12.636], [8.562, 7.164, 16.667], [8.176, 2.434, 14.44], [10.09, 8.782, 15.598], [8.018, 2.55, 18.325], [3.445, 0.338, 13.91], [5.441, 5.06, 14.216], [9.319, 9.188, 18.532], [7.0, 8.354, 12.096], [3.687, 1.449, 17.391], [2.841, 2.933, 15.678], [9.564, 5.512, 17.554], [7.001, 9.163, 15.387], [2.533, -0.066, 17.081], [0.982, 2.844, 16.36], [10.167, 2.119, 17.776], [9.066, 0.985, 16.617], [1.976, 3.768, 14.322]]}, "run_times": ["melt and quench of 2 cells with the learned potential PET-MAD, 64 runs (183 atoms): 2,606 to 5,944 s each on 4 vCPUs (AMD EPYC, Intel Xeon).", "r²SCAN relaxation, 127 runs (183 atoms): 111 to 763 s each on 16 vCPUs (AMD EPYC, Intel Xeon).", "HSE06 single point, 4 runs (183 atoms): 611 to 882 s each on 16 vCPUs (AMD EPYC, Intel Xeon)."]}